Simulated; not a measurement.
{"formula": "SrTe", "space_group": "Fm-3m", "property": "point defect", "of": {"defect": "F on Te's site"}, "method": {"name": "r²SCAN+rVV10 supercell at one k-point, searched from several starting structures in PBEsol, corrected for its size, and set against HSE06's band edges", "program": "VASP 6.6.1, with our DFT code for the band edges and the permittivity, and pydefect 0.10.1 for the correction", "known_error": "Twenty donors' levels were 0.15 eV from measured ones on average, but the seven deeper than 0.1 eV were 0.4 off and the worst 1.4; formation energies were 0.5 eV off for Schottky and Frenkel pairs, nearly all in halides, and a like calculation of neutral oxygen vacancies was 0.8 eV off."}, "notes": ["Charges from +1 to −1 were calculated, in a supercell of 54 atoms whose images lie 14.1 Å apart. There, at one mean-value k-point, away from Γ, VASP relaxed 13 defect structures with PBEsol, and then, with r²SCAN+rVV10, the best at each charge that the defect held. A relaxation stops, often at its first step in the second functional, once it is predicted to gain under 4 meV more in the first or 8 meV in the second, and that gain is counted. One that runs out of steps may have up to 50 meV left. The size correction (after Kumagai and Oba) uses a static permittivity of 10.2.", "The remaining notes are on the crystal's structure and ground state.", "The gap in r²SCAN+rVV10 is typically 20 to 30% too narrow, by our tests.", "With spin–orbit coupling a gap in r²SCAN+rVV10 is usually too narrow, so it needn't be nearer the real one than the gap without."], "caution": "Some of these results are doubtful; see the notes after them.", "structure": {"cell": {"a": 6.666}, "sites": [["Sr", "4a", 0, 0, 0], ["Te", "4b", 0.5, 0.5, 0.5]], "relaxed_in": "r²SCAN+rVV10", "starting_structure": "a calculated one from the Materials Project"}, "values": {"host_band_gap_eV": 2.45, "stable_charges": [1, 0], "further_charges_may_be_stable": true, "transition_levels": [{"charges": "+1/0", "above_valence_band_eV": null, "below_conduction_band_eV": null}], "formation_energy_with_fermi_level_at_valence_band_top_eV": {"+1": -0.8, "0": null, "-1": 4.13}, "formation_energy_with_fermi_level_in_mid_gap_eV": 0.43, "growth_for_these_energies": {"favours_the_defect": "most", "chemical_potentials_from_elements_at_0_K_eV": {"F": -6.42, "Te": -4.08}, "in_equilibrium_with": ["elemental Sr", "solid SrF₂ from the Materials Project"]}}, "ground_state": {"method": "r²SCAN+rVV10", "program": "our DFT code", "energy_above_hull_meV_per_atom": 0, "magnetic_order": "none"}, "notes_on_the_results": {"notes": ["Aligned by the mean electrostatic potential, HSE06's valence-band top lies 0.26 eV below r²SCAN+rVV10's, and its conduction-band bottom 0.13 eV above r²SCAN+rVV10's, whose gap is 2.05 eV with the supercell's settings. These values leave out spin–orbit coupling, which narrows the ground state's gap by 0.27 eV. Unless it is said below, a deep level stays put while those edges move, so its depth changes by that edge's shift.", "The level (+1/0) isn't settled: at a charge of 0, the search for a trapped electron found only one that has at most a quarter of its orbital on any one atom, and whose depth this method can't give. It isn't known whether the defect can turn negative.", "At a charge of +1, it has 3 Sr at 2.57 Å, where Te had 6 Sr at 3.33 Å (of which 3 Sr are now 4.43 Å away), and lies 1.2 Å off the site.", "At a charge of −1 it or the atoms near it can rearrange, but the best such structure that was found misses being stable by 0.08 eV where it comes nearest: it has 3 Sr at 2.42 Å, where Te had 6 Sr at 3.33 Å (of which 3 Sr are now 4.64 Å away), and lies 1.9 Å off the site.", "These further numbers aren't settled. A state at a charge of 0 isn't counted, since a carrier might trap itself more deeply. If it is counted, then by r²SCAN+rVV10's own states, at +1, 0 and −1, (+1/0) lies 0.38 eV below the conduction-band bottom. At a charge of 0 the search for a trapped electron found one that is bound by 0.49 eV, but only 14% of it lies on its leading atom. The distortion that traps the electron costs 0.70 eV, so that its light would peak at 1.26 eV.", "These numbers aren't settled, and are only for information. With the Fermi level at the valence-band top, the formation energy came out at 1.60 eV or less at a charge of 0. A bound isn't a run's energy, but that of the next charge with a weakly bound carrier added.", "F₂ is taken as no richer than at 1000 K and 1 bar, and all else is at 0 K. With the Fermi level less than 0.80 eV above the valence-band top its energy is below zero, so it would form until it had pushed the Fermi level back.", "Only the nearest neighbours are listed, so longer bonds may be left out. HSE06 often makes so wide a gap too narrow, by a few tenths of an eV or, in the widest, by over 2 eV, so levels may lie further from one edge or both than is given, and one just inside the true gap may be missed. The edges' error also passes into the formation energies of charged states, and of those with a shallow or localised carrier."]}, "run_times": {"this_property": ["Our DFT code, r²SCAN single point, 2 runs (2 atoms): 5 s (8×8×8 k-mesh) and 6 s (5×5×5 k-mesh) on 4 vCPUs (AMD EPYC).", "Our DFT code, r²SCAN single point with band energies, 4 runs (2 atoms): from 4 s (5×5×5 k-mesh, bands at 6 k-points) to 6 s (5×5×5 k-mesh, bands at 12 k-points) on 4 vCPUs (AMD EPYC), summing to 21 s.", "Our DFT code, HSE06 single point with band energies (2 atoms, 5×5×5 k-mesh, bands at 1 k-point): 5 s on 16 vCPUs (AMD EPYC).", "Our DFT code, r²SCAN DFPT Γ-point phonons, permittivity and Born charges with their ground state (2 atoms, 6×6×6 k-mesh, further k-points of its own for the field's response): 11 s on 4 vCPUs (AMD EPYC).", "pydefect, finite-size charge corrections, 15 runs: 2 to 3 s each on 4 vCPUs, summing to 37 s.", "Its runs, timed or not, include those on the perfect crystal, and any on an element, but not those behind its hull of competing phases."]}}